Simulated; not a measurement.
{"film": "amorphous In–Ga–Zn oxide (In:Ga:Zn = 1:3:2)", "defect": "one Cl in place of an O", "series": "Cl atoms in place of O in amorphous In–Ga–Zn oxide (In:Ga:Zn = 1:3:2), from site to site", "method": "Plane-wave PAW DFT in our DFT code, at the one k-point (¼, ¼, ¼) and at the film's own fixed lattice. r²SCAN found the structures, with the middle of a smooth cutoff at 330 eV in the searches and then at 540 eV. HSE06, DD-PBE0 and HISS are single points at those structures, at 510 eV. DD-PBE0 has 1/ε∞ = 0.294 of exact exchange, by the film's calculated ε∞, and HISS is a double range-separated hybrid. An even number of electrons was relaxed without spin, and then tested for a lower magnetic state in r²SCAN, but not in the hybrids. \"HSE06, relaxed\" is no single point, but has each structure converged again in HSE06. At each charge DFT relaxed starting structures about the site. Where a first round of those gave a form of the wanted sort, with an even number of electrons, a learned potential proposed more. The lowest form of that sort was taken, which needn't be the lowest in the cell. Where hops were searched, it then settled, step by step, into any lower minimum that it reaches with its charge kept, either over less than 0.2 eV or, if that minimum is no hop away, by a way no higher than its lowest hop. The film wasn't annealed about it. At +1 it's the ion Cl⁻ at the chosen O's site, or within 2.5 Å of it. At −1, r²SCAN searched for a form that traps two further electrons on metals, of which one lies within 4.2 Å of that site or of the ion. Where there is none, or the level (+1/−1) lies over the conduction edge, it's a shallow donor as far as this search shows, and any such trap is at most metastable. Its starts had the ion at or beside its site, so that form and level are for an ion that has had no time to diffuse away. Parting into a neutral vacancy and a distant ion is often lower, and is estimated apart, where both were calculated. That adds the vacancy's formation energy to that of the added ion that is its cell's lowest in r²SCAN, with no interaction or barrier. Charge 0 wasn't searched, since all three traps of one electron that we tested gave it to the band in a larger cell. A formation energy has the Fermi level at the same method's conduction edge, counts Cl from ½Cl₂ and O from ½O₂ at rest, and has Kumagai and Oba's correction for a charge's images. A level (q/q′) is the Fermi level at which those charges' lowest forms tie. Unless they say otherwise, levels are counted from the same method's conduction edge in the perfect cell, with its atoms at rest, so a positive one is in the band. The valence edge is that cell's highest filled level, and a level under it means that the holes would rather be in the band. Two charges' forms may lie at different places, and what is calculated from both then includes the energy of that move. The edges are from a 2×2×2 mesh through Γ. Electrons that spread over more than a quarter of the atoms are the band's, and give no value. Atoms' charges and spins, lengths and harmonic wavenumbers are r²SCAN's, the last with all but the defect's own atoms held. A free energy adds the ideal gases, those atoms' modes and an O₂'s spin states, less the chosen O's three modes for each O of the film that those atoms include or replace, and no other change in the film's vibrations or edges. To see whether the glass itself had relaxed, each of r²SCAN's forms was undone and relaxed, which can miss a gain. A form one hop away wasn't, and may include one. It's the end of a hop that was recorded, and others may end lower. In, Ga and Zn count as bonded to O, F or N within 2.65, 2.35 and 2.5 Å, and to Cl within 0.35 more. Two anions are bonded within 2.1 Å, or 2.3 with Cl. A metal's count of O leaves out an added O₂. Its bond to O is broken or made if it passes that length by 0.15 Å on both sides. Coordinates are in Å from the middle of the defect's anions, or from the O that has most of a lone hole, as are a form's distances to the chosen site and to other forms. The film's change leaves out any atom that is added or taken out, with its bonds.", "film's_making": "The film is modelled by 8 cubic, periodic and stoichiometric cells of 168 atoms, with no surface and no hydrogen of their own. A learned potential cooled each from a melt, at 10 K/ps from 1,900 to 700 K, at no pressure. r²SCAN relaxed the cells to zero pressure, though a cube keeps a shear stress of about 1 GPa, and aged them: it put a vacancy (neutral, and +2) or a proton at each O, or a hydride beside each metal atom, relaxed, undid that and relaxed again, and kept any form that was over 0.04 eV lower with no O–O or metal–metal bond. A wider search can still find lower ones. A sputtered or ALD film isn't made so, and its structure may differ.", "known_errors": "At 30 sites of ten such defects in three compositions, r²SCAN's search was repeated with up to twice the starts and other random shakes. Of their 55 forms, 51 kept their energy within 0.05 eV. The other four differed by 0.3 to 0.5 eV (20 to 35% of r²SCAN's mean gap), two each way, so a search can miss a lower form. The two that fell were among the five traps beside F or Cl, so the level (+1/−1) may well be too high, there by 0.15 eV. In cells four times as large, relaxed again in r²SCAN at the lower cutoff and with no new search, 55 formation energies moved by 0.13 eV, and 39 levels by 0.12 (root mean squares; both about 9% of that gap). Those of charged added O, of two holes and of two trapped electrons moved by up to 0.5. At the same structures, 16 r²SCAN levels differed in VASP by 0.04 eV, and 47 formation energies by 0.08 (root mean squares; 3 and 6% of that gap). At 15 sites this defect's formation energy at +1 was higher there, by 0.13 eV (9%) on average, for a reason that we haven't traced. From each method's conduction edge, 27 two-electron levels of added O, and of N, F or Cl in an O's place, lay on average 0.60 eV higher in r²SCAN than in the RPA with G₀W₀'s edge, and 0.42 higher in HSE06 (20 and 14% of G₀W₀'s gap). DD-PBE0's and HISS's differed from the RPA's by 2 and 4% of it (root mean squares).", "lab_check": "No energy or level of this defect in an amorphous film was compared with a measurement, so those and their trends with composition are unchecked. In crystals, the enthalpies of making ZnCl₂, GaCl₃ and InCl₃ from their metals' oxides and Cl₂, with O₂ given off, were compared with measured ones, at 298 K and with r²SCAN's harmonic modes. HSE06's were 0.06 eV off for each Cl (a root mean square; 25% of these small enthalpies), within our bar of 0.2 eV, r²SCAN's 28%, DD-PBE0's 24% and HISS's 9%. HSE06's changes between metals were off by 12% of the measured changes, within our bar of 50%. None has dispersion, which would lower these open crystals, so errors may cancel there. HSE06's gap of amorphous InGaZnO₄ is 21% under measured ones, and DD-PBE0's and HISS's are 8 to 9% over.", "cell": {"atoms": "In12 Ga36 Zn24 O96", "side_Å": 12.78, "film's_density_g/cm³": 5.48}, "site": "cell 3, site 142 (In2GaZn), an O that was chosen at random, apart from its cell's others", "that_O_in_the_perfect_film": {"its_metals_(and_how_many_O_each_has)": "Ga at 1.85 Å (4 O), In at 2.06 Å (5 O), In at 2.12 Å (5 O), Zn at 2.47 Å (5 O)", "Bader_charge_e": -1.31, "electron's_potential_energy_over_the_mean_at_O_eV": -0.04, "atoms_within_3.5_Å_of_it_xyz": "O 0.00 0.00 0.00; Ga -0.81 -1.65 -0.20; In 1.58 0.64 -1.17; In -0.45 0.90 1.87; Zn -2.17 0.79 -0.88; O -1.46 2.24 0.30; O -2.54 -0.99 -0.16; O 2.14 -2.07 -0.41; O -0.43 -2.74 1.22; O 0.86 2.64 -1.36; O 3.06 0.43 0.25; O -0.49 -2.50 -1.78; O -2.16 -0.12 2.49; O -1.86 0.28 -2.72; O 0.99 -0.06 3.19; O 1.12 2.36 2.15; O 1.03 0.50 -3.19"}, "cell's_gap_eV": {"r²SCAN": 1.78, "HSE06": 2.94, "DD-PBE0": 4.08, "HISS": 3.87, "HSE06, relaxed": 3.0}, "calculated_static_permittivity_in_the_correction": 11.3, "charges": [{"charge": "+1", "starting_structures": "26", "it_is": "a chloride ion", "its_anions": [{"atom": "Cl", "its_metals_(and_how_many_O_each_has)": "Zn at 2.33 Å (3 O), In at 2.53 Å (4 O), In at 2.69 Å (5 O)", "Bader_charge_e": -0.6}], "from_the_chosen_site_Å": 0.32, "film's_change": {"furthest_move": "Zn by 1.92 Å", "move_over_0.5_Å": "3 Zn, 2 Ga, 12 O and 1 In", "bonds_broken": "2 In–O, 4 Ga–O and 5 Zn–O", "bonds_made": "4 In–O, 5 Ga–O and 5 Zn–O"}, "atoms_within_3.5_Å_xyz": "Cl 0.00 0.00 0.00; Zn -1.95 0.83 -0.97; In 1.78 1.02 -1.48; In -0.67 1.41 2.19; O -0.27 -2.72 1.11; O -1.52 2.57 -0.07; O 2.13 -2.06 -0.76; O -2.12 -0.04 2.34; O 3.17 0.55 -0.03; O -0.86 -2.60 -1.84; O 1.07 0.29 3.13; Ga -1.54 -3.12 -0.17; O -2.00 0.40 -2.84", "its_own_atoms'_wavenumbers_cm⁻¹": [250, 233, 169], "formation_energy_eV": {"r²SCAN": 2.15, "HSE06": 2.5, "DD-PBE0": 2.96, "HISS": 3.03, "HSE06, relaxed": 2.54}, "of_which_the_images'_correction_in_r²SCAN_eV": 0.07, "to_add_for_a_free_energy_eV": {"against": "1 bar of Cl₂ and 0.2 bar of O₂"}}, {"charge": "−1", "starting_structures": "58, of which 29 shared their charge with a band, or had no bond to hold it", "it_is": "a chloride ion, with two electrons trapped near it", "its_anions": [{"atom": "Cl", "its_metals_(and_how_many_O_each_has)": "Ga at 2.24 Å (3 O), In at 2.69 Å (3 O)", "Bader_charge_e": -0.64}], "trapped_electrons": {"of_the_highest_filled_level": "In with 4 O has 19% (and gains 0.67 e), In with 3 O has 16% (and gains 0.50 e)", "closest_of_those_metals": "In–In at 2.68 Å, against 3.65 in the perfect film"}, "from_the_chosen_site_Å": 1.59, "film's_change": {"furthest_move": "In by 1.87 Å", "move_over_0.5_Å": "2 In, 8 O, 1 Zn and 1 Ga", "bonds_broken": "4 In–O and 1 Ga–O", "bonds_made": "3 In–O, 3 Ga–O and 3 Zn–O"}, "atoms_within_3.5_Å_xyz": "Cl 0.00 0.00 0.00; Ga -1.30 -1.49 1.06; In 0.63 1.63 2.05; O 0.49 1.32 -2.32; O 1.87 -1.77 1.22; O -2.54 0.62 -1.32; O -0.99 -2.79 -0.19; Zn -2.71 1.23 0.54; In 1.12 -2.84 -0.40; O 0.58 3.06 0.48; O -2.86 -0.57 1.27; Zn 0.51 -0.50 -3.11; In -1.30 2.17 -1.95; O 1.86 -1.65 -2.16; Zn -2.47 -1.39 -1.70; Ga 3.17 -0.51 1.06; O 2.63 0.98 1.94", "its_own_atoms'_wavenumbers_cm⁻¹": [307, 214, 188], "trapped_electrons'_Kohn–Sham_level_from_the_conduction_edge_eV": {"r²SCAN": -0.76, "HSE06": -1.47, "DD-PBE0": -2.49, "HISS": -2.1, "HSE06, relaxed": -1.52}, "formation_energy_eV": {"r²SCAN": 2.77, "HSE06": 2.5, "DD-PBE0": 2.0, "HISS": 2.22, "HSE06, relaxed": 2.48}, "of_which_the_images'_correction_in_r²SCAN_eV": 0.08, "to_add_for_a_free_energy_eV": {"against": "1 bar of Cl₂ and 0.2 bar of O₂"}}], "between_the_charges'_forms_in_r²SCAN_Å": {"+1 and −1": 1.7}, "levels_from_the_conduction_edge_eV": {"(+1/−1)": {"r²SCAN": 0.31, "HSE06": 0.0, "DD-PBE0": -0.48, "HISS": -0.4, "HSE06, relaxed": -0.03}}, "stablest_of_these_charges_at_the_conduction_edge,_before_any_hop": {"r²SCAN": "+1", "HSE06": "−1", "DD-PBE0": "−1", "HISS": "−1", "HSE06, relaxed": "−1"}, "those_methods_agree_on_it": false, "formation_energy_of_this_site's_bare_vacancy,_before_any_settling_elsewhere,_by_charge_eV": {"+2": {"r²SCAN": 4.07, "HSE06": 4.52, "DD-PBE0": 5.59, "HISS": 5.74, "HSE06, relaxed": 4.6}, "0": {"r²SCAN": 3.55, "HSE06": 3.34, "DD-PBE0": 3.42, "HISS": 3.72, "HSE06, relaxed": 3.35}}, "energy_of_filling_it_from_½Cl₂,_with_electrons_at_the_conduction_edge_eV": {"from charge 0 to +1": {"r²SCAN": -1.41, "HSE06": -0.84, "DD-PBE0": -0.45, "HISS": -0.7, "HSE06, relaxed": -0.8}, "from charge +2 to +1": {"r²SCAN": -1.93, "HSE06": -2.02, "DD-PBE0": -2.63, "HISS": -2.71, "HSE06, relaxed": -2.05}}, "if_it_parts_into_that_vacancy_and_a_distant_ion": {"added_ions_compared_in_this_cell": 1, "formation_energy_of_the_lowest_at_−1_eV": {"r²SCAN": -1.43, "HSE06": -1.28, "DD-PBE0": -1.84, "HISS": -1.84, "HSE06, relaxed": -1.32}, "its_sum_with_the_neutral_vacancy's_eV": {"r²SCAN": 2.12, "HSE06": 2.06, "DD-PBE0": 1.58, "HISS": 1.88, "HSE06, relaxed": 2.02}, "that_sum_over_the_searched_form_at_−1_eV": {"r²SCAN": -0.66, "HSE06": -0.44, "DD-PBE0": -0.42, "HISS": -0.34, "HSE06, relaxed": -0.46}, "level_(+1/−1)_with_that_sum,_from_the_conduction_edge_eV": {"r²SCAN": -0.01, "HSE06": -0.22, "DD-PBE0": -0.69, "HISS": -0.57, "HSE06, relaxed": -0.26}}, "notes": ["At charge +1, this is the form into which it settled while its hops were searched, 0.17 eV under the first search's lowest in r²SCAN. ", "At charge +1, the film doesn't go back once the defect is undone, but in r²SCAN stays 1.29 eV over where it began.", "At charge −1, the film doesn't go back once the defect is undone, but in r²SCAN stays 0.70 eV over where it began.", "In r²SCAN it's a shallow donor here, unless the ion can leave its site behind, and this form at −1 is at most metastable."], "note_on_the_runs": "A run of rough relaxations has up to four, with the time of all and the steps of the longest.", "run_times": ["rough r²SCAN relaxations of a search, in our DFT code, 47 runs (168 atoms): 89 to 2,331 s each on 4 vCPUs (AMD EPYC, AMD EPYC 9755, Intel Xeon).", "relaxations with a learned potential, and not DFT (168 atoms): 6 s on one shared H100.", "r²SCAN relaxation and single point, in our DFT code, 7 runs (168 atoms): 155 to 673 s each on 8 vCPUs (AMD EPYC, Intel Xeon).", "single points in HSE06, DD-PBE0, HISS, with the search for lower states, in our DFT code, 3 runs (168 atoms): 39 to 59 s each on one H100.", "HSE06 relaxation and single point, in our DFT code, 3 runs (168 atoms): 21 to 37 s each on one H100.", "r²SCAN force constants by finite differences, in our DFT code, 4 runs (168 atoms): 190 to 247 s each on 8 vCPUs (AMD EPYC, Intel Xeon).", "the molecule Cl₂ in each method, with its modes, in our DFT code (2 atoms): 507 s on 8 vCPUs (Intel Xeon).", "the molecule O₂ in each method, in our DFT code (2 atoms): 68 s on one H200.", "rough r²SCAN relaxations of a search, in our DFT code (168 atoms): 55 s on 8 vCPUs (AMD EPYC).", "single points in HSE06, DD-PBE0, HISS, with the search for lower states, in our DFT code (168 atoms): 39 s on one H200.", "HSE06 relaxation and single point, in our DFT code (168 atoms): 19 s on one H200.", "single points in r²SCAN, HSE06, DD-PBE0, HISS, with the search for lower states, in our DFT code (168 atoms): 130 s on one H200.", "single points in HSE06, with the search for lower states, in our DFT code (168 atoms): 36 s on one H200."]}